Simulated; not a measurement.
{"formula": "TiVAu", "space_group": "P4/nmm", "property": "relaxed structure and formation energy", "method": {"name": "r²SCAN", "program": "our DFT code", "known_error": "On magnetic metals in our tests, it missed measured formation enthalpies by 0.08 eV per atom and volumes by 2% on average. Its competing phases and elements may have used any of our builds. Put on one zero, their energies agreed within 0.13 meV per atom in nine of ten, but about one magnetic run in fifty ended in another state."}, "notes": ["A learned potential took the relaxation's first steps, and DFT finished it. No distortion of lower symmetry was looked for, except any that an order of spins or orbitals brings, so the crystal may be unstable against one.", "The values with spin–orbit coupling rest on a further run, with no atom moved and the spins started along c. All the others leave it out. In our tests on six compounds, our DFT code and VASP differed by 0.01 eV per atom on average in the coupling's effect on the formation energy.", "The hull is built from a list of measured and predicted phases of these elements, in the same method. Most of those were relaxed by a learned potential and then loosely by DFT, which in a few left the potential's cell as it was.", "In our tests the cohesive energies of 22 transition metals missed by 0.4 eV per atom on average, and a compound carries its elements' errors in proportion.", "The states at the Fermi level are averaged over about 0.1 eV.", "The formation energy is relative to ω-Ti (lower in r²SCAN than its usual form), bcc V and fcc Au.", "Our list of phases has no other structure of this formula, so none was compared.", "r²SCAN can give a metal moments that are too large, or that the real one lacks, and can choose the wrong order.", "r²SCAN's large moments on V made several metals' volumes over 5% too large in our tests."], "structure": {"origin_choice": 2, "cell": {"a": 3.314, "c": 8.826}, "sites": [["Ti", "2c", 0.25, 0.25, 0.2453], ["V", "2c", 0.25, 0.25, 0.9293], ["Au", "2c", 0.25, 0.25, 0.5967]], "relaxed_in": "r²SCAN", "before_relaxation": {"source": "a calculated one from the Alexandria database", "space_group": "P4/nmm", "origin_choice": 2, "cell": {"a": 3.181, "c": 9.461}, "sites": [["Ti", "2c", 0.25, 0.25, 0.2332], ["V", "2c", 0.25, 0.25, 0.9299], ["Au", "2c", 0.25, 0.25, 0.6015]]}}, "values": {"formation_energy_eV_per_atom": -0.284, "energy_above_hull_meV_per_atom": 34, "cohesive_energy_eV_per_atom": 4.54, "band_gap_eV": 0.0, "states_at_fermi_level_per_eV_per_atom": 1.01, "unenhanced_sommerfeld_coefficient_mJ_per_K2_per_mol_of_atoms": 2.39, "density_g_per_cm3": 10.13, "volume_Å3_per_atom": 16.16, "magnetic_order": "antiferromagnetic", "kind_of_order_is_decided_in_this_method": true, "net_moment_μB_per_formula_unit": 0.0, "formation_energy_with_spin_orbit_eV_per_atom": -0.303, "band_gap_with_spin_orbit_eV": 0.0, "states_at_fermi_level_with_spin_orbit_per_eV_per_atom": 1.04, "dimensions_of_bonding": 3, "is_polar": false, "nearest_neighbours_Å": {"V–V": 2.66, "Ti–Au": 2.73}, "neighbours": {"Ti": "5 Au (4 at 2.73 and 1 at 3.10 Å), 5 V (1 at 2.79 and 4 at 2.80 Å) and 4 Ti at 3.31 Å", "V": "8 V (4 at 2.66 and 4 at 3.31 Å), 5 Ti (1 at 2.79 and 4 at 2.80 Å) and 1 Au at 2.94 Å", "Au": "5 Ti (4 at 2.73 and 1 at 3.10 Å), 4 Au at 2.90 Å and 1 V at 2.94 Å"}, "lowest_mixture_of_other_formulas": [{"formula": "TiAu", "space_group": "Pmma", "share_of_atoms": 0.667, "formation_energy_eV_per_atom": -0.478, "structure_is_from": "the Materials Project"}, {"formula": "V", "share_of_atoms": 0.333}], "energy_above_that_mixture_meV_per_atom": 34}, "run_times": {"relaxation_and_ground_state": ["The learned potential PET-OMat, first guess at the structure, which DFT may not use (6 atoms): 9 s on 4 vCPUs (AMD EPYC).", "Our DFT code, r²SCAN single point, 30 runs: from 5 s (6 atoms, 100 k-points, spin-polarised) to 71 s (6 atoms, 432 k-points, spin-polarised, light settings) on 4 vCPUs (AMD EPYC), summing to 12 min.", "Our DFT code, r²SCAN single point, 8 runs (12 atoms, spin-polarised): from 10 s (243 k-points, light settings) to 25 s (512 k-points) on 16 vCPUs (AMD EPYC), summing to 2.4 min.", "Our DFT code, r²SCAN relaxation, 7 runs (spin-polarised): from 9 s (6 atoms, 384 k-points, 6 steps) to 25 s (6 atoms, 384 k-points, 9 steps) on 16 vCPUs (AMD EPYC), summing to 1.9 min.", "Our DFT code, r²SCAN single point with band energies (6 atoms, 1,024 k-points, bands at 205 k-points, spin-polarised): 23 s on 16 vCPUs (AMD EPYC).", "Our DFT code, r²SCAN single point with density of states (6 atoms, 216 k-points, 1,728-point k-mesh for the density of states, spin-polarised): 23 s on 4 vCPUs (AMD EPYC).", "Our DFT code, r²SCAN+SOC single point with density of states (6 atoms, 216 k-points, 1,728-point k-mesh for the density of states): 25 s on 16 vCPUs (AMD EPYC).", "Together these used 2.2 vCPU-hours."]}}